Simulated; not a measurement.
{"formula": "KCmSiS4", "space_group": "P2_1", "property": "refractive index and optical absorption", "method": {"name": "r²SCAN+rVV10 by independent particles, moved to HSE06's gap, without excitons, local fields, phonons or spin–orbit coupling", "program": "dft", "known_error": "We have no test on magnets, and in our tests on 54 other crystals with direct gaps over 1.2 eV, it missed the refractive index measured below the gap by 3% on average."}, "notes": ["In a magnet one shift for all transitions is crude, and those within an ion's own shell, which colour many such crystals, are missing. If p, d or f levels of Cm form a band edge, spin–orbit coupling mixes them, which can brighten a weak or forbidden transition, though not one that parity forbids, and can shrink the spread between polarisations. r²SCAN+rVV10 misplaces the f levels of Cm, so the transitions from or to them are unreliable.", "Spin–orbit coupling, which is left out, narrows the band gap by an estimated 0.25 eV, and may move the onsets by as much.", "The onsets share the error of HSE06's gap. We have no test on such magnets, and in our tests on four magnetic dioxides of actinides HSE06 missed the measured gap by 0.3 eV on average.", "Coordinates of k are in the reciprocal axes of the conventional cell.", "The remaining notes are on the crystal's structure and ground state.", "Nearly all the compounds of Cm from which the hull is built are copies of like elements' compounds, so a missing competing phase is likelier than usual.", "The gap in r²SCAN+rVV10 is typically 20 to 30% too narrow, by our tests.", "With spin–orbit coupling a gap in r²SCAN+rVV10 is usually too narrow, so it needn't be nearer the real one than the gap without.", "r²SCAN+rVV10 can choose the wrong magnetic order, or give one to a crystal that really has none."], "structure": {"cell": {"a": 6.439, "b": 6.601, "c": 8.519, "beta": 107.8}, "sites": [["K", "2a", 0.2279, 0, 0.4341], ["Cm", "2a", 0.2705, 0.0173, 0.9488], ["Si", "2a", 0.2835, 0.4849, 0.1826], ["S", "2a", 0.0899, 0.4411, 0.9334], ["S", "2a", 0.0883, 0.4848, 0.3393], ["S", "2a", 0.4802, 0.7498, 0.2134], ["S", "2a", 0.4799, 0.7496, 0.7706]], "relaxed_in": "r²SCAN+rVV10", "starting_structure": "a guess, made by putting other elements into another crystal's structure, with its cell estimated from like compounds, by learned potentials and a fit to DFT's volumes"}, "values": {"refractive_index_at_long_wavelengths": 2.19, "electronic_permittivity": 4.78, "refractive_index_at_589_nm": 2.27, "refractive_index_at_589_nm_by_polarisation": {"nearly perpendicular to the ab plane": 2.21, "along b": 2.26, "at 5° from a": 2.32}, "birefringence_at_long_wavelengths": 0.086, "birefringence_at_589_nm": 0.103, "abbe_number": 20, "onset_of_direct_absorption_at_1_per_μm_eV": 3.88, "onset_above_band_gap_eV": 0.08, "onset_of_direct_absorption_at_10_per_μm_eV": 4.16, "direct_absorption_at_589_nm_per_μm": 0, "efficiency_of_an_ideal_solar_cell_0.5_μm_thick_by_direct_absorption_percent": 0.1}, "ground_state": {"method": "r²SCAN+rVV10", "program": "dft", "energy_above_hull_meV_per_atom": 0, "magnetic_order": "antiferromagnetic"}, "notes_on_the_results": {"notes": ["Every transition is moved up by 0.79 eV, which makes the least direct gap 3.87 eV, as in HSE06. The band gap in HSE06 is 3.80 eV, and without phonons nothing is absorbed between the two.", "The transition across r²SCAN+rVV10's least direct gap, at the zone-boundary point k = (0.5, 0, −0.5), is weak: its Kane energy 2|p|²/m is 0.14 eV, as a mean over polarisations. The first transition at that point whose mean Kane energy is 1 eV or more lies 1.72 eV higher.", "Some polarisation reaches 1 per μm at 3.87 eV, and at 4.00 eV all of them do, a spread of 0.12 eV. The first polarisation lies along b and the last nearly perpendicular to the ab plane, 90° apart.", "Up to 11 eV, the mean ε₂, smoothed by 0.1 eV, has a peak of 8.1 at 8.1 eV."]}, "run_times": {"this_property": ["HSE06 single point with band energies (14 atoms, 3×3×3 k-mesh, bands at 10 k-points, spin-polarised): 5.7 min on 16 vCPUs (AMD EPYC).", "r²SCAN+rVV10 single point with independent-particle optics, 2 runs (14 atoms, 120 k-points, spin-polarised): 51 s (1 k-point for the optics, 53 empty bands) and 10 min (88 empty bands, k·p interpolation between the k-points) on 16 vCPUs (AMD EPYC).", "Together these used 4.4 vCPU-hours."]}}